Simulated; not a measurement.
{"series": "Responses to fields and strains: Wurtzites with 1 Be on cation sites and 1 O on anion sites, in a cell of 48 formula units, stress-free", "what_changes": "the host", "about": "These values are gathered from the members' own records, and the series may have further members that aren't given here. A pair of members is compared in the methods that have both. The methods disagree on it if two put it in opposite orders, each by more than any stated margin, and it's otherwise too close to tell if one is within that margin. Signs are counted likewise. A percentage is null where the mean size is within the margin. Agreement between methods doesn't show that they're right.", "quantities": [{"quantity": "the wurtzite phase's static permittivity along c", "methods_and_checks": [{"for": ["AlN", "Al0.75Sc0.25N", "Al0.67Sc0.33N"], "about": "DFT, for one domain at 0 K, from structures that the learned potential PET-MAD proposed. Each functional has its own relaxations. Against measurements, the static permittivity of stress-free cells in r²SCAN+rVV10 had errors of −35 to +15% (9 values) in AlN and its alloys."}, {"for": ["GaN"], "about": "DFT, for one domain at 0 K, from structures that the learned potential PET-MAD proposed. Each functional has its own relaxations. Against measurements, the static permittivity of stress-free cells in r²SCAN+rVV10 had errors of +0 to +1% (2 values) in GaN."}], "members": [{"member": "AlN", "r²SCAN+rVV10": 9.12, "r²SCAN": 9.14, "PBEsol": 9.78, "LDA": 9.52, "HSE06": 9.12}, {"member": "GaN", "r²SCAN+rVV10": 10.55, "r²SCAN": 10.62, "PBEsol": 11.23, "LDA": 10.75, "HSE06": 10.26}, {"member": "Al0.75Sc0.25N", "r²SCAN+rVV10": 11.99, "r²SCAN": 12.0, "PBEsol": 12.84, "LDA": 12.62, "HSE06": 11.89}, {"member": "Al0.67Sc0.33N", "r²SCAN+rVV10": 13.13, "r²SCAN": 13.08, "PBEsol": 14.14, "LDA": 14.03, "HSE06": 12.94}], "agreement": {"margin": 0.05, "all methods": {"on_each_member's_sign": {"agree": 4, "disagree": 0}, "on_each_pair's_order": {"agree": 6, "disagree": 0}}, "r²SCAN against r²SCAN+rVV10": {"on_each_member's_sign": {"agree": 4, "disagree": 0}, "on_each_pair's_order": {"agree": 6, "disagree": 0}, "mean_difference": 0.0125, "mean_absolute_difference_as_percent_of_the_mean_size": 0.3, "mean_absolute_difference_in_changes_between_members_as_percent_of_their_mean_size": 2.7}, "PBEsol against r²SCAN+rVV10": {"on_each_member's_sign": {"agree": 4, "disagree": 0}, "on_each_pair's_order": {"agree": 6, "disagree": 0}, "mean_difference": 0.8, "mean_absolute_difference_as_percent_of_the_mean_size": 7.1, "mean_absolute_difference_in_changes_between_members_as_percent_of_their_mean_size": 9.1}, "LDA against r²SCAN+rVV10": {"on_each_member's_sign": {"agree": 4, "disagree": 0}, "on_each_pair's_order": {"agree": 6, "disagree": 0}, "mean_difference": 0.532, "mean_absolute_difference_as_percent_of_the_mean_size": 4.8, "mean_absolute_difference_in_changes_between_members_as_percent_of_their_mean_size": 17.3}, "HSE06 against r²SCAN+rVV10": {"on_each_member's_sign": {"agree": 4, "disagree": 0}, "on_each_pair's_order": {"agree": 6, "disagree": 0}, "mean_difference": -0.145, "mean_absolute_difference_as_percent_of_the_mean_size": 1.3, "mean_absolute_difference_in_changes_between_members_as_percent_of_their_mean_size": 7.1}}}, {"quantity": "the wurtzite phase's e33, in C/m²", "methods_and_checks": [{"for": ["AlN", "Al0.75Sc0.25N", "Al0.67Sc0.33N"], "about": "DFT, for one domain at 0 K, from structures that the learned potential PET-MAD proposed. Each functional has its own relaxations. Against measurements, the constants e of stress-free cells in r²SCAN+rVV10 had errors of −13 to +24% (14 values) in AlN and its alloys."}, {"for": ["GaN"], "about": "DFT, for one domain at 0 K, from structures that the learned potential PET-MAD proposed. Each functional has its own relaxations. This quantity wasn't checked against measurements in GaN."}], "members": [{"member": "AlN", "r²SCAN+rVV10": 1.52, "r²SCAN": 1.47, "PBEsol": 1.6, "LDA": 1.66, "HSE06": 1.54}, {"member": "GaN", "r²SCAN+rVV10": 0.82, "r²SCAN": 0.75, "PBEsol": 0.77, "LDA": 0.84, "HSE06": 0.8}, {"member": "Al0.75Sc0.25N", "r²SCAN+rVV10": 2.27, "r²SCAN": 2.19, "PBEsol": 2.39, "LDA": 2.52, "HSE06": 2.29}, {"member": "Al0.67Sc0.33N", "r²SCAN+rVV10": 2.58, "r²SCAN": 2.46, "PBEsol": 2.76, "LDA": 2.95, "HSE06": 2.57}], "agreement": {"margin": 0.015, "all methods": {"on_each_member's_sign": {"agree": 4, "disagree": 0}, "on_each_pair's_order": {"agree": 6, "disagree": 0}}, "r²SCAN against r²SCAN+rVV10": {"on_each_member's_sign": {"agree": 4, "disagree": 0}, "on_each_pair's_order": {"agree": 6, "disagree": 0}, "mean_difference": -0.08, "mean_absolute_difference_as_percent_of_the_mean_size": 4.5, "mean_absolute_difference_in_changes_between_members_as_percent_of_their_mean_size": 3.6}, "PBEsol against r²SCAN+rVV10": {"on_each_member's_sign": {"agree": 4, "disagree": 0}, "on_each_pair's_order": {"agree": 6, "disagree": 0}, "mean_difference": 0.0825, "mean_absolute_difference_as_percent_of_the_mean_size": 6.0, "mean_absolute_difference_in_changes_between_members_as_percent_of_their_mean_size": 12.1}, "LDA against r²SCAN+rVV10": {"on_each_member's_sign": {"agree": 4, "disagree": 0}, "on_each_pair's_order": {"agree": 6, "disagree": 0}, "mean_difference": 0.195, "mean_absolute_difference_as_percent_of_the_mean_size": 10.8, "mean_absolute_difference_in_changes_between_members_as_percent_of_their_mean_size": 19.2}, "HSE06 against r²SCAN+rVV10": {"on_each_member's_sign": {"agree": 4, "disagree": 0}, "on_each_pair's_order": {"agree": 6, "disagree": 0}, "mean_difference": 0.0025, "mean_absolute_difference_as_percent_of_the_mean_size": 1.0, "mean_absolute_difference_in_changes_between_members_as_percent_of_their_mean_size": 2.5}}}, {"quantity": "the wurtzite phase's d33 with its plane clamped, in pm/V", "methods_and_checks": [{"for": ["AlN", "Al0.75Sc0.25N", "Al0.67Sc0.33N"], "about": "DFT, for one domain at 0 K, from structures that the learned potential PET-MAD proposed. Each functional has its own relaxations. Against measurements, the constants d of stress-free cells in r²SCAN+rVV10 had errors of −22 to +28% (9 values) in AlN and its alloys."}, {"for": ["GaN"], "about": "DFT, for one domain at 0 K, from structures that the learned potential PET-MAD proposed. Each functional has its own relaxations. This quantity wasn't checked against measurements in GaN."}], "members": [{"member": "AlN", "r²SCAN+rVV10": 3.98, "r²SCAN": 3.86, "PBEsol": 4.55, "LDA": 4.52, "HSE06": 4.07}, {"member": "GaN", "r²SCAN+rVV10": 2.04, "r²SCAN": 1.9, "PBEsol": 2.04, "LDA": 2.06, "HSE06": 2.0}, {"member": "Al0.75Sc0.25N", "r²SCAN+rVV10": 9.33, "r²SCAN": 8.91, "PBEsol": 10.92, "LDA": 11.26, "HSE06": 9.47}, {"member": "Al0.67Sc0.33N", "r²SCAN+rVV10": 12.62, "r²SCAN": 11.8, "PBEsol": 15.33, "LDA": 16.4, "HSE06": 12.57}], "agreement": {"margin": 0.05, "all methods": {"on_each_member's_sign": {"agree": 4, "disagree": 0}, "on_each_pair's_order": {"agree": 6, "disagree": 0}}, "r²SCAN against r²SCAN+rVV10": {"on_each_member's_sign": {"agree": 4, "disagree": 0}, "on_each_pair's_order": {"agree": 6, "disagree": 0}, "mean_difference": -0.375, "mean_absolute_difference_as_percent_of_the_mean_size": 5.4, "mean_absolute_difference_in_changes_between_members_as_percent_of_their_mean_size": 6.4}, "PBEsol against r²SCAN+rVV10": {"on_each_member's_sign": {"agree": 4, "disagree": 0}, "on_each_pair's_order": {"agree": 6, "disagree": 0}, "mean_difference": 1.22, "mean_absolute_difference_as_percent_of_the_mean_size": 17.4, "mean_absolute_difference_in_changes_between_members_as_percent_of_their_mean_size": 24.7}, "LDA against r²SCAN+rVV10": {"on_each_member's_sign": {"agree": 4, "disagree": 0}, "on_each_pair's_order": {"agree": 6, "disagree": 0}, "mean_difference": 1.57, "mean_absolute_difference_as_percent_of_the_mean_size": 22.4, "mean_absolute_difference_in_changes_between_members_as_percent_of_their_mean_size": 34.2}, "HSE06 against r²SCAN+rVV10": {"on_each_member's_sign": {"agree": 4, "disagree": 0}, "on_each_pair's_order": {"agree": 6, "disagree": 0}, "mean_difference": 0.035, "mean_absolute_difference_as_percent_of_the_mean_size": 1.1, "mean_absolute_difference_in_changes_between_members_as_percent_of_their_mean_size": 1.9}}}, {"quantity": "the wurtzite phase's thickness coupling kt², in %", "methods_and_checks": [{"for": ["AlN", "Al0.75Sc0.25N", "Al0.67Sc0.33N"], "about": "DFT, for one domain at 0 K, from structures that the learned potential PET-MAD proposed. Each functional has its own relaxations. Against measurements, the coupling of stress-free cells in r²SCAN+rVV10 had errors of −4 to +94% (7 values) in AlN and its alloys."}, {"for": ["GaN"], "about": "DFT, for one domain at 0 K, from structures that the learned potential PET-MAD proposed. Each functional has its own relaxations. This quantity wasn't checked against measurements in GaN."}], "members": [{"member": "AlN", "r²SCAN+rVV10": 7.0, "r²SCAN": 6.6, "PBEsol": 7.8, "LDA": 8.2, "HSE06": 7.2}, {"member": "GaN", "r²SCAN+rVV10": 1.8, "r²SCAN": 1.5, "PBEsol": 1.6, "LDA": 1.8, "HSE06": 1.7}, {"member": "Al0.75Sc0.25N", "r²SCAN+rVV10": 16.6, "r²SCAN": 15.5, "PBEsol": 18.7, "LDA": 20.3, "HSE06": 17.1}, {"member": "Al0.67Sc0.33N", "r²SCAN+rVV10": 21.9, "r²SCAN": 20.1, "PBEsol": 25.2, "LDA": 28.0, "HSE06": 22.0}], "agreement": {"margin": 0.15, "all methods": {"on_each_member's_sign": {"agree": 4, "disagree": 0}, "on_each_pair's_order": {"agree": 6, "disagree": 0}}, "r²SCAN against r²SCAN+rVV10": {"on_each_member's_sign": {"agree": 4, "disagree": 0}, "on_each_pair's_order": {"agree": 6, "disagree": 0}, "mean_difference": -0.9, "mean_absolute_difference_as_percent_of_the_mean_size": 7.6, "mean_absolute_difference_in_changes_between_members_as_percent_of_their_mean_size": 7.4}, "PBEsol against r²SCAN+rVV10": {"on_each_member's_sign": {"agree": 4, "disagree": 0}, "on_each_pair's_order": {"agree": 6, "disagree": 0}, "mean_difference": 1.5, "mean_absolute_difference_as_percent_of_the_mean_size": 13.5, "mean_absolute_difference_in_changes_between_members_as_percent_of_their_mean_size": 16.9}, "LDA against r²SCAN+rVV10": {"on_each_member's_sign": {"agree": 4, "disagree": 0}, "on_each_pair's_order": {"agree": 6, "disagree": 0}, "mean_difference": 2.75, "mean_absolute_difference_as_percent_of_the_mean_size": 23.3, "mean_absolute_difference_in_changes_between_members_as_percent_of_their_mean_size": 29.8}, "HSE06 against r²SCAN+rVV10": {"on_each_member's_sign": {"agree": 4, "disagree": 0}, "on_each_pair's_order": {"agree": 6, "disagree": 0}, "mean_difference": 0.175, "mean_absolute_difference_as_percent_of_the_mean_size": 1.9, "mean_absolute_difference_in_changes_between_members_as_percent_of_their_mean_size": 2.7}}}, {"quantity": "the wurtzite phase's C33, in GPa", "methods_and_checks": [{"for": ["AlN", "Al0.75Sc0.25N", "Al0.67Sc0.33N"], "about": "DFT, for one domain at 0 K, from structures that the learned potential PET-MAD proposed. Each functional has its own relaxations. Against measurements, the stiffness of stress-free cells in r²SCAN+rVV10 had errors of −16 to +14% (19 values) in AlN and its alloys."}, {"for": ["GaN"], "about": "DFT, for one domain at 0 K, from structures that the learned potential PET-MAD proposed. Each functional has its own relaxations. Against measurements, the stiffness of stress-free cells in r²SCAN+rVV10 had errors of −2 to +5% (5 values) in GaN."}], "members": [{"member": "AlN", "r²SCAN+rVV10": 382.0, "r²SCAN": 381.0, "PBEsol": 351.0, "LDA": 368.0, "HSE06": 378.0}, {"member": "GaN", "r²SCAN+rVV10": 401.0, "r²SCAN": 397.0, "PBEsol": 379.0, "LDA": 406.0, "HSE06": 399.0}, {"member": "Al0.75Sc0.25N", "r²SCAN+rVV10": 243.0, "r²SCAN": 246.0, "PBEsol": 219.0, "LDA": 224.0, "HSE06": 241.0}, {"member": "Al0.67Sc0.33N", "r²SCAN+rVV10": 204.0, "r²SCAN": 209.0, "PBEsol": 180.0, "LDA": 180.0, "HSE06": 204.0}], "agreement": {"margin": 1.5, "all methods": {"on_each_member's_sign": {"agree": 4, "disagree": 0}, "on_each_pair's_order": {"agree": 6, "disagree": 0}}, "r²SCAN against r²SCAN+rVV10": {"on_each_member's_sign": {"agree": 4, "disagree": 0}, "on_each_pair's_order": {"agree": 6, "disagree": 0}, "mean_difference": 0.75, "mean_absolute_difference_as_percent_of_the_mean_size": 1.1, "mean_absolute_difference_in_changes_between_members_as_percent_of_their_mean_size": 4.2}, "PBEsol against r²SCAN+rVV10": {"on_each_member's_sign": {"agree": 4, "disagree": 0}, "on_each_pair's_order": {"agree": 6, "disagree": 0}, "mean_difference": -25.2, "mean_absolute_difference_as_percent_of_the_mean_size": 8.2, "mean_absolute_difference_in_changes_between_members_as_percent_of_their_mean_size": 3.7}, "LDA against r²SCAN+rVV10": {"on_each_member's_sign": {"agree": 4, "disagree": 0}, "on_each_pair's_order": {"agree": 6, "disagree": 0}, "mean_difference": -13.0, "mean_absolute_difference_as_percent_of_the_mean_size": 5.0, "mean_absolute_difference_in_changes_between_members_as_percent_of_their_mean_size": 12.6}, "HSE06 against r²SCAN+rVV10": {"on_each_member's_sign": {"agree": 4, "disagree": 0}, "on_each_pair's_order": {"agree": 6, "disagree": 0}, "mean_difference": -2.0, "mean_absolute_difference_as_percent_of_the_mean_size": 0.7, "mean_absolute_difference_in_changes_between_members_as_percent_of_their_mean_size": 1.6}}}]}